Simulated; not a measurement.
{"formula": "Zr5Co2Bi", "space_group": "I4/mcm", "property": "relaxed structure and formation energy", "method": {"name": "r²SCAN", "program": "our DFT code", "known_error": "On magnetic metals in our tests, it missed measured formation enthalpies by 0.08 eV per atom and volumes by 2% on average."}, "notes": ["A learned potential took the relaxation's first steps, and DFT finished it. No distortion of lower symmetry was looked for, except any that an order of spins or orbitals brings, so the crystal may be unstable against one.", "The values with spin–orbit coupling rest on a further run, with no atom moved and the spins started along c. All the others leave it out. In our tests on six compounds, our DFT code and VASP differed by 0.01 eV per atom on average in the coupling's effect on the formation energy.", "The hull is built from a list of measured and predicted phases of these elements, in the same method. Most of those were relaxed by a learned potential and then loosely by DFT, which in a few left the potential's cell as it was.", "In our tests the cohesive energies of 22 transition metals missed by 0.4 eV per atom on average, and a compound carries its elements' errors in proportion.", "Without spin–orbit coupling, which lowers free atoms of Tl, Pb, Bi and Po, the cohesive energy is too high.", "The states at the Fermi level are averaged over about 0.1 eV.", "A label such as Zr1 counts that element's sites, in the structure's order.", "The formation energy is relative to ω-Zr (lower in r²SCAN than its usual form), ferromagnetic fcc Co (lower in r²SCAN than its usual form) and rhombohedral Bi.", "Our list of phases has no other structure of this formula, so none was compared.", "r²SCAN puts the magnetic metals Cr, Fe and Co too low in energy beside many of their compounds, so one that has been made can seem unstable, most of all where that element is among its competing phases. In our tests, the formation energies of CoSb, Co₂P, Zr₂Co, HfCo₂, FeGe, FeSi and Cr₃Si lay about 0.1 to 0.2 eV per atom above measured ones, but those of Pt's alloys with Cr or Fe (CrPt₃, FePt, FePt₃ and Fe₃Pt) lay about as far below."], "caution": "Some of these results are doubtful; see the notes after them.", "values": {"formation_energy_eV_per_atom": -0.252, "energy_above_hull_meV_per_atom": 89, "cohesive_energy_eV_per_atom": 5.28, "band_gap_eV": 0.0, "states_at_fermi_level_per_eV_per_atom": 0.97, "unenhanced_sommerfeld_coefficient_mJ_per_K2_per_mol_of_atoms": 2.29, "density_g_per_cm3": 7.9, "volume_Å3_per_atom": 20.58, "magnetic_order": "antiferromagnetic", "kind_of_order_is_decided_in_this_method": false, "net_moment_μB_per_formula_unit": 0.0, "formation_energy_with_spin_orbit_eV_per_atom": -0.241, "band_gap_with_spin_orbit_eV": 0.0, "states_at_fermi_level_with_spin_orbit_per_eV_per_atom": 0.98, "dimensions_of_bonding": 3, "is_polar": false, "nearest_neighbours_Å": {"Zr–Co": 2.65, "Zr–Bi": 3.13}, "neighbours": {"Zr1": "4 Co at 2.78 Å, 8 Zr at 3.15 Å and 2 Bi at 3.25 Å", "Zr2": "3 Co (2 at 2.65 and 1 at 2.67 Å), 2 Bi at 3.13 Å and 9 Zr (4 at 3.15 to 3.29 and 5 at 3.71 to 3.79 Å)", "Co": "8 Zr (4 at 2.65, 2 at 2.67 and 2 at 2.78 Å) and 1 Co at 2.69 Å", "Bi": "10 Zr (8 at 3.13 and 2 at 3.25 Å)"}, "lowest_mixture_of_other_formulas": [{"formula": "Zr6CoBi2", "space_group": "P-62m", "share_of_atoms": 0.562, "formation_energy_eV_per_atom": -0.396, "structure_is_from": "the Materials Project"}, {"formula": "ZrCo", "space_group": "Pm-3m", "share_of_atoms": 0.375, "formation_energy_eV_per_atom": -0.318, "structure_is_from": "the Materials Project"}, {"formula": "Zr", "share_of_atoms": 0.062}], "energy_above_that_mixture_meV_per_atom": 89}, "structure": {"cell": {"a": 7.118, "c": 12.998}, "sites": [["Zr", "4c", 0, 0, 0], ["Zr", "16l", 0.1576, 0.6576, 0.1265], ["Co", "8h", 0.3665, 0.8665, 0], ["Bi", "4a", 0, 0, 0.25]], "relaxed_in": "r²SCAN", "before_relaxation": {"source": "a calculated one from the Alexandria database", "space_group": "I4/mcm", "cell": {"a": 7.111, "c": 13.101}, "sites": [["Zr", "4c", 0, 0, 0], ["Zr", "16l", 0.1571, 0.6571, 0.129], ["Co", "8h", 0.3685, 0.8685, 0], ["Bi", "4a", 0, 0, 0.25]]}}, "notes_on_the_results": {"notes": ["The magnetic order is undecided, since the lowest states are too close to rank with confidence. DFT often gives a metal weak moments that the real one lacks, so this one's may not be real."]}, "run_times": {"relaxation_and_ground_state": ["The learned potential PET-OMat, first guess at the structure, which DFT may not use (16 atoms): 10 s on 4 vCPUs (AMD EPYC).", "Our DFT code, r²SCAN single point, 4 runs (16 atoms): from 11 s (128 k-points, light settings) to 30 s (32 k-points, spin-polarised) on 4 vCPUs (AMD EPYC), summing to 83 s.", "Our DFT code, r²SCAN single point, 9 runs (spin-polarised): from 33 s (32 atoms, 64 k-points, light settings) to 5.5 min (16 atoms, 147 k-points, light settings) on 16 vCPUs, summing to 17 min.", "Our DFT code, r²SCAN relaxation, 2 runs (16 atoms, 147 k-points, spin-polarised, 8 steps): 2.9 min each on 16 vCPUs.", "Our DFT code, r²SCAN single point with band energies (32 atoms, 144 k-points, bands at 79 k-points, spin-polarised): 2.5 min on 16 vCPUs (AMD EPYC).", "Our DFT code, r²SCAN single point with density of states (32 atoms, 32 k-points, 256-point k-mesh for the density of states, spin-polarised): 42 s on 16 vCPUs (AMD EPYC).", "Our DFT code, r²SCAN+SOC single point with density of states (32 atoms, 32 k-points, 256-point k-mesh for the density of states): 35 min on 16 vCPUs (Intel Xeon).", "Together these used 16 vCPU-hours."]}}